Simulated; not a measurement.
{"formula": "Ca3Zn2Sn", "space_group": "Cmmm", "property": "relaxed structure and formation energy", "method": {"name": "r²SCAN", "program": "dft", "known_error": "On alloys and other crystals with few anions or none in our tests, it missed measured formation enthalpies by 0.05 eV per atom and volumes by 1.5% on average. Its competing phases and elements may have used any of our builds. Put on one zero, their energies agreed within 0.13 meV per atom in nine of ten, but about one magnetic run in fifty ended in another state."}, "notes": ["A learned potential took the relaxation's first steps, and DFT finished it. No distortion of lower symmetry was looked for, except any that an order of spins or orbitals brings, so the crystal may be unstable against one.", "The values with spin–orbit coupling rest on a further run, with no atom moved. All the others leave it out.", "The hull is built from a list of measured and predicted phases of these elements, in the same method. Most of those were relaxed by a learned potential and then loosely by DFT, which in a few left the potential's cell as it was.", "The states at the Fermi level are averaged over about 0.1 eV.", "A label such as Ca1 counts that element's sites, in the structure's order.", "The formation energy is relative to fcc Ca, hcp Zn and grey Sn.", "Our list of phases has no other structure of this formula, so none was compared.", "r²SCAN puts grey tin, the reference for Sn, about 0.1 eV per atom too far below white tin, the metal (against the real difference in Mehl et al., arXiv:2010.07168). So a metal's formation energy can be about 0.1 eV too high for each Sn atom, as our fit to measured intermetallics also finds, with a wide scatter. That changes its energy above the hull only where elemental Sn is a competing phase."], "structure": {"cell": {"a": 5.257, "b": 15.8, "c": 3.721}, "sites": [["Ca", "2a", 0, 0, 0], ["Ca", "4i", 0, 0.3292, 0], ["Zn", "4j", 0, 0.1689, 0.5], ["Sn", "2c", 0.5, 0, 0.5]], "relaxed_in": "r²SCAN", "before_relaxation": {"source": "a calculated one from the Alexandria database", "space_group": "Cmmm", "cell": {"a": 5.324, "b": 16.029, "c": 3.688}, "sites": [["Ca", "2a", 0, 0, 0], ["Ca", "4i", 0, 0.3292, 0], ["Zn", "4j", 0, 0.1681, 0.5], ["Sn", "2c", 0.5, 0, 0.5]]}}, "values": {"formation_energy_eV_per_atom": -0.404, "energy_above_hull_meV_per_atom": 138, "cohesive_energy_eV_per_atom": 2.48, "band_gap_eV": 0.0, "states_at_fermi_level_per_eV_per_atom": 0.54, "unenhanced_sommerfeld_coefficient_mJ_per_K2_per_mol_of_atoms": 1.28, "density_g_per_cm3": 3.97, "volume_Å3_per_atom": 25.76, "magnetic_order": "none", "formation_energy_with_spin_orbit_eV_per_atom": -0.404, "band_gap_with_spin_orbit_eV": 0.0, "states_at_fermi_level_with_spin_orbit_per_eV_per_atom": 0.54, "dimensions_of_bonding": 3, "is_polar": false, "nearest_neighbours_Å": {"Ca–Zn": 3.14, "Ca–Sn": 3.22}, "neighbours": {"Ca1": "4 Sn at 3.22 Å, 4 Zn at 3.25 Å and 6 Ca (2 at 3.72 and 4 at 3.77 Å)", "Ca2": "6 Zn (2 at 3.14 and 4 at 3.22 Å), 2 Sn at 3.28 Å and 6 Ca (2 at 3.63, 2 at 3.72 and 2 at 3.77 Å)", "Zn": "8 Ca (2 at 3.14, 4 at 3.22 and 2 at 3.25 Å)", "Sn": "8 Ca (4 at 3.22 and 4 at 3.28 Å)"}, "shortest_distances_of_other_pairs_Å": {"Zn–Zn": 3.67, "Sn–Sn": 3.72, "Zn–Sn": 3.75}, "lowest_mixture_of_other_formulas": [{"formula": "Ca2Sn", "space_group": "Pnma", "share_of_atoms": 0.5, "formation_energy_eV_per_atom": -0.766, "structure_is_from": "the Materials Project"}, {"formula": "CaZn2", "space_group": "Imma", "share_of_atoms": 0.5, "formation_energy_eV_per_atom": -0.318, "structure_is_from": "the Materials Project"}], "energy_above_that_mixture_meV_per_atom": 138}, "notes_on_the_results": {"notes": ["No lower state came from starting with parallel or opposed spins. The first, coarse run had moments, which died in the relaxation."]}, "run_times": {"relaxation_and_ground_state": ["The learned potential PET-MAD, first guess at the structure, which DFT may not use (6 atoms): 13 s on 4 vCPUs (AMD EPYC).", "r²SCAN single point, 11 runs: from 7 s (6 atoms, 240 k-points, light settings) to 36 s (12 atoms, 120 k-points, spin-polarised, light settings) on 4 vCPUs, summing to 3.1 min.", "r²SCAN single point (12 atoms, 120 k-points, spin-polarised, light settings): 8 s on 16 vCPUs (AMD EPYC).", "r²SCAN relaxation, 2 runs (6 atoms, 5 steps): 8 s (560 k-points) and 12 s (240 k-points, spin-polarised) on 16 vCPUs (AMD EPYC).", "r²SCAN single point with band energies (6 atoms, 288 k-points, bands at 236 k-points): 7 s on 16 vCPUs (AMD EPYC).", "r²SCAN single point with density of states (6 atoms, 140 k-points, 1,120-point k-mesh for the density of states): 38 s on 4 vCPUs (Intel Xeon).", "r²SCAN+SOC single point with density of states (6 atoms, 140 k-points, 1,120-point k-mesh for the density of states): 20 s on 16 vCPUs (AMD EPYC).", "Together these used 30 vCPU-minutes."]}}